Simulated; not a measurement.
{"formula": "AgPdSn2F11", "space_group": "C2/m", "property": "Mössbauer parameters", "of": {"nucleus": "119Sn"}, "method": {"name": "r²SCAN", "program": "dft", "known_error": "In our tests its isomer shifts missed 27 measured ones by 0.12 mm/s on average, and its splittings were typically a quarter off, and too large for tin(II)."}, "notes": ["The parameters are for atoms at rest. Velocities are for the γ ray of 23.87 keV. The splitting has the sign of eQVzz, for the excited level's tabulated quadrupole moment Q of −132 mb (Stone, IAEA, INDC(NDS)-0833, 2021).", "The hyperfine field rests on the calculated magnetic order, leaves out its orbital and dipolar parts, and isn't given as a value. At Sb in Pd₂MnSb it was 15% too large (Phys. Rev. C 13, OSTI 7362589).", "The isomer shift is against CaSnO₃ or SnO₂, from the density at the nucleus by a straight line that is fitted to the measured shifts of 27 sites. How well it ranks similar crystals hasn't been tested.", "Spin–orbit coupling is left out, which can move the gradients at and beside Sn. In our tests it moved some heavy elements' by next to nothing, and Bi's in Bi₂Se₃ by over half.", "The gradients are those of the magnetic state, whose order, uneven filling of the orbitals or slight distortion can give a site a gradient or an asymmetry that the structure's symmetry forbids.", "The remaining notes are on the crystal's structure and ground state.", "r²SCAN can choose the wrong magnetic order, or give one to a crystal that really has none."], "caution": "The crystal's structure or ground state is in some doubt; see the notes after the results.", "structure": {"cell": {"a": 9.207, "b": 6.917, "c": 7.738, "beta": 114.21}, "sites": [["Ag", "2a", 0, 0, 0], ["Pd", "2c", 0, 0, 0.5], ["Sn", "4i", 0.491, 0, 0.7629], ["F", "2d", 0, 0.5, 0.5], ["F", "4g", 0, 0.336, 0], ["F", "4i", 0.2587, 0, 0.666], ["F", "4i", 0.2802, 0, 0.1246], ["F", "8j", 0.0234, 0.215, 0.3084]], "relaxed_in": "r²SCAN", "starting_structure": "a calculated one from the Open Quantum Materials Database"}, "values": {"sites": {"Sn": {"isomer_shift_mm_per_s": -0.29, "quadrupole_splitting_mm_per_s": 0.97, "Vzz_1e21_V_per_m2": -10.6, "asymmetry": 0.79, "Vzz_axis": "towards a neighbouring F", "contact_hyperfine_field_T": null}}}, "ground_state": {"method": "r²SCAN", "program": "dft", "energy_above_hull_meV_per_atom": 23, "magnetic_order": "antiferromagnetic"}, "notes_on_the_results": {"notes": ["At Sn the calculation gives a contact hyperfine field of size 4.0 T.", "By Löwdin's projections, Sn's valence shell holds 0.72 s and 1.19 p electrons, of which the p orbital along the axis of Vzz holds 0.39 electrons, and the two across it 0.40 each on average. These counts move charge from anions to cations, so they compare only between sites with like neighbours, and to about 0.03 electron. In our tests an imbalance of under 0.2 electron followed the gradient poorly. In a few test crystals an s electron was worth about +3.6 mm/s of shift, and a p electron −0.4.", "The remaining notes are on the crystal's structure and ground state.", "Without a U, the gap in r²SCAN of a compound with moments on an open d shell can be several times too narrow."]}, "run_times": {"this_property": ["r²SCAN single point with electric field gradients (30 atoms, 96 k-points, spin-polarised): 29 s on 16 vCPUs (AMD EPYC).", "r²SCAN single point (30 atoms, 96 k-points, spin-polarised): 35 s on 16 vCPUs (AMD EPYC).", "Together these used 17 vCPU-minutes."]}}